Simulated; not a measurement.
{"formula": "Sc2ZrOs3Si3", "space_group": "Amm2", "property": "Mössbauer parameters", "of": {"nucleus": "189Os"}, "method": {"name": "r²SCAN", "program": "dft", "known_error": "These runs use the DFT code's usual PAW data, as the ground state did."}, "notes": ["The parameters are for atoms at rest. Velocities are for the γ ray of 36.2 keV. The coupling is eQVzz, for the ground level's tabulated quadrupole moment Q of +860 mb (Stone, IAEA, INDC(NDS)-0833, 2021). A site's number counts its element's sites in the structure's order.", "The hyperfine field rests on the calculated magnetic order, leaves out its orbital and dipolar parts, which can be as large, and isn't given as a value. It has hardly been tested at this nucleus, and may be several times off.", "The isomer shift is against a source of ¹⁸⁹Ir, from the density at the nucleus by a straight line that is fitted to the measured shifts of 5 sites. So few sites, none of them in an alloy, make the known error itself unsure, and three of them are complex ions, which we calculated in salts of our own choice. We haven't compared this nucleus's calculated couplings with measured ones.", "Spin–orbit coupling is left out, which can move the gradients at and beside Os. In our tests it moved some heavy elements' by next to nothing, and Bi's in Bi₂Se₃ by over half.", "The gradients are those of the magnetic state, whose order, uneven filling of the orbitals or slight distortion can give a site a gradient or an asymmetry that the structure's symmetry forbids."], "caution": "The crystal's structure or ground state is in some doubt; see the notes after the results.", "values": {"sites": {"Os1": {"isomer_shift_mm_per_s": -0.05, "quadrupole_coupling_mm_per_s": 18.16, "Vzz_1e21_V_per_m2": 25.5, "asymmetry": 0.12, "Vzz_axis": "along a", "contact_hyperfine_field_T": null}, "Os2": {"isomer_shift_mm_per_s": 0.02, "quadrupole_coupling_mm_per_s": 20.82, "Vzz_1e21_V_per_m2": 29.2, "asymmetry": 0.17, "Vzz_axis": "along a", "contact_hyperfine_field_T": null}}, "mean_isomer_shift_mm_per_s": -0.01}, "structure": {"cell": {"a": 3.469, "b": 11.791, "c": 6.835}, "sites": [["Sc", "4d", 0, 0.2025, 0], ["Zr", "2a", 0, 0, 0.3871], ["Os", "2b", 0.5, 0, 0.0462], ["Os", "4e", 0.5, 0.1246, 0.6696], ["Si", "2a", 0, 0, 0.7967], ["Si", "4e", 0.5, 0.1694, 0.2954]], "relaxed_in": "r²SCAN", "starting_structure": "a calculated one from the Open Quantum Materials Database"}, "ground_state": {"method": "r²SCAN", "program": "dft", "energy_above_hull_meV_per_atom": 6, "magnetic_order": "ferrimagnetic", "kind_of_order_is_decided_in_this_method": false}, "notes_on_the_results": {"notes": ["At Os1 the calculation gives a contact hyperfine field of size 19.0 T.", "At Os2 the calculation gives a contact hyperfine field of size 13.5 T.", "By Löwdin's projections in the DFT code, Os1's d orbitals hold 7.17 electrons, and dxy + dx²−y² − (dxz + dyz)/2 − dz² is −0.04, with z along the axis of Vzz; Os2's d orbitals hold 7.17 electrons, and dxy + dx²−y² − (dxz + dyz)/2 − dz² is −0.01, with z along the axis of Vzz. These counts move charge from anions to cations, so they compare only between sites with like neighbours, and to about 0.03 electron. A positive imbalance makes Vzz more positive, but uneven p orbitals, which aren't counted, often outweigh it.", "The remaining notes are on the crystal's structure and ground state.", "The magnetic order is undecided, since the lowest states are too close to rank with confidence. DFT often gives a metal weak moments that the real one lacks, so this one's may not be real."]}, "run_times": {"this_property": ["r²SCAN single point with electric field gradients (9 atoms, 2,880 k-points, spin-polarised): 3.4 min on 16 vCPUs (Intel Xeon).", "r²SCAN single point with electric field gradients on a coarser k-mesh as a check (9 atoms, 1,296 k-points, spin-polarised): 4.4 min on 4 vCPUs (Intel Xeon).", "r²SCAN single point (9 atoms, 600 k-points, spin-polarised): 26 s on 16 vCPUs (AMD EPYC).", "Together these used 79 vCPU-minutes."]}}